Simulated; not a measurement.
{"film": "amorphous In–Ga–Zn oxide (In:Ga:Zn = 2:2:1)", "defect": "one added H", "method": "Plane-wave PAW DFT in VASP 6.6.1, with the potentials In_d, Ga_d_GW, Zn, O and H, at 450 eV, in a periodic amorphous cell of about 72 metal atoms, made self-consistent at the one k-point (¼, ¼, ¼). Each run begins with a rough one in PBEsol, which in a charged cell gives a BRMIX warning, as it starts from neutral atoms. Every run is a single point at a structure that r²SCAN relaxed in our DFT code, in a cell that a learned potential had quenched. A defect's structure is a minimum from a search about one site. It needn't be the lowest there, nor its charge the stable one. The cell has one defect for about 100 O, and a uniform background cancels any charge. Its O are matched to the perfect film's by the least movement, which also names any vacant site, and a distance from the defect is from the nearest of that site and its H. r²SCAN and LAK are meta-GGAs, and HSE06 is a screened hybrid. A quadrupole coupling, as NMR sees it, is C_Q = eQV_zz/h, where V_zz is the largest principal value in size of the electric field gradient at the nucleus, with the atoms at rest and no spin. η is that tensor's asymmetry, from 0 to 1, and near 1 the sign of C_Q means little. Q is 2.85783 for ²H, −25.58 for ¹⁷O, 772 for ¹¹⁵In, 107 for ⁷¹Ga and 122 for ⁶⁷Zn, in mb (Pyykkö, Mol. Phys. 116, 1328, 2018), the last good to 8%. The cores are frozen, so their polarisation is left out. The atoms described are any H, any hydroxyl's O, the nearest metal to any H on metal and, where electrons are trapped, the nearby metal or pair of metals whose spheres gain most s electrons in r²SCAN. Beside an H, those must also match the metals that hold the electrons in our DFT code. If that leaves no O or no metal, the most changed one is added, which is that within 4 Å whose 1s level the defect moves most, up or down. In, Ga and Zn count as bonded to O within 2.65, 2.35 and 2.5 Å, and to H within 2.45, 2.2 and 2.25, and H to O within 1.3.", "film's_making": "The film is modelled by 8 cubic, periodic and stoichiometric cells of 168 atoms, with no surface and no hydrogen of their own. A learned potential cooled each from a melt, at 10 K/ps from 1,900 to 700 K, at no pressure. r²SCAN relaxed the cells to zero pressure, though a cube keeps a shear stress of about 1 GPa, and aged them: it put a vacancy (neutral, and +2) or a proton at each O, or a hydride beside each metal atom, relaxed, undid that and relaxed again, and kept any form that was over 0.04 eV lower with no O–O or metal–metal bond. A wider search can still find lower ones. A sputtered or ALD film isn't made so, and its structure may differ.", "known_errors": "Against PySCF's r²SCAN with all electrons in 11 small molecules, the gradients at In, Ga and Zn were on average 10 to 12% too small with the usual potentials, and 2 to 4% with semicore ones, which free the next s and p shells. With either they were about 4% too small at O, and 3% too large at H. In four cells of amorphous InGaZnO₄, semicore potentials raised In's by 10%, Ga's by 9% and Zn's by 4%. No value here is corrected for that. In five defects' cells with the usual potentials, a cutoff of 600 eV or four k-points moved an element's in r²SCAN by under 1% on average. No larger cell was tried, and no second code has repeated a film.", "lab_check": "Against seven measured couplings of Zn, Ga and O in crystalline oxides and hydroxides, r²SCAN's median miss was 20%, which misses our bar of 15%, LAK's 20% and HSE06's 18%. r²SCAN's were 20 to 26% too small at three Ga, 43% at the one Zn, and up to 17% too large at three O. With semicore potentials, which we tried afterwards, its median miss was 18%. We found none at In or H, or in a film.", "series": "Quadrupole couplings: added H atoms in amorphous In–Ga–Zn oxide (In:Ga:Zn = 2:2:1)", "cell": {"name": "cell 2, site 108", "atoms_with_no_defect": "In28 Ga28 Zn14 O98", "side_Å": 12.9, "film's_density_g/cm³": 5.88}, "charge": "−1", "hydrogen_is": "H on metal", "atoms_within_4_Å_of_the_defect_or_described_below,_by_their_numbers_in_this_cell,_xyz_in_Å": "H 168: 0.00 0.00 0.00; In 0: 1.34 0.04 1.33; In 19: 0.45 1.08 -1.62; Zn 64: -0.72 -2.38 -0.05; O 87: 1.65 1.91 0.08; O 132: -0.12 -1.88 1.72; O 165: -1.23 0.01 -2.29; Ga 49: -2.53 0.11 -1.02; O 83: 0.41 -2.27 -1.56; O 116: -0.06 0.55 2.85; O 76: 2.27 0.12 -1.92; O 140: -2.64 1.63 -0.03; O 155: -2.74 -1.50 0.01; Zn 68: 2.25 -1.74 -1.34; O 73: 2.82 -1.41 0.74; Ga 37: -1.31 -1.23 3.00; O 108: -0.59 2.89 -1.92; In 5: -0.64 -1.82 -3.34; O 81: -0.23 3.64 1.43", "about_this_form": ["This form came from a search for H on metal, which usually isn't the lowest at this charge: in r²SCAN a hydroxyl beside a metal–metal bond is often lower.", "The film doesn't go back once this defect is undone, so its changes include a lasting rearrangement."], "nuclei": [{"nucleus": "²H of atom 168", "is": "an H on metal", "neighbours_(and_how_many_O_each_metal_has)": "In at 1.89 Å (5 O), In at 2.00 Å (5 O); nearest O at 2.52 and 2.55 Å", "C_Q_MHz": {"r²SCAN": 0.038, "LAK": 0.04, "HSE06": 0.039}, "η": {"r²SCAN": 0.79, "LAK": 0.78, "HSE06": 0.78}}, {"nucleus": "¹⁷O of atom 108", "is": "the most changed O within 4 Å", "neighbours_(and_how_many_O_each_metal_has)": "In at 2.09 Å (5 O), In at 2.11 Å (5 O), Ga at 2.14 Å (5 O), In at 2.19 Å (6 O)", "from_the_defect_Å": 3.52, "in_the_perfect_film": "In at 2.04 Å (5 O), In at 2.06 Å (5 O), In at 2.07 Å (6 O)", "moved_from_there_Å": 0.67, "in_the_perfect_film_in_r²SCAN": {"C_Q_MHz": 3.97, "η": 0.53}, "C_Q_MHz": {"r²SCAN": -1.38, "LAK": -1.23, "HSE06": -1.54}, "η": {"r²SCAN": 0.59, "LAK": 0.69, "HSE06": 0.52}}, {"nucleus": "¹¹⁵In of atom 0", "is": "the nearest metal to an H on metal", "neighbours": "O at 2.13, 2.16, 2.26, 2.41 and 2.44 Å; H at 1.89 Å; nearest metal In at 3.25 Å", "from_the_defect_Å": 1.89, "in_the_perfect_film": "O at 2.12, 2.17, 2.18, 2.20 and 2.26 Å; nearest metal Ga at 3.12 Å", "moved_from_there_Å": 0.35, "in_the_perfect_film_in_r²SCAN": {"C_Q_MHz": 231, "η": 0.07}, "C_Q_MHz": {"r²SCAN": 133, "LAK": 134, "HSE06": -139}, "η": {"r²SCAN": 0.98, "LAK": 0.95, "HSE06": 1.0}}], "other_atoms_within_4_Å": {"columns": "the atom (and its neighbours), its distance from the defect in Å, C_Q in MHz in the perfect film in r²SCAN, the same here in r²SCAN, LAK and HSE06, and η here in r²SCAN", "rows": ["In 19 (5 O and 1 H, was 5 O) 2.00 241 -198 -195 -210 0.55", "Zn 64 (4 O) 2.49 23.4 -25.0 -25.3 -26.1 0.77", "O 87 (In3Ga, was In2Ga) 2.52 6.15 3.79 3.62 3.89 0.61", "O 132 (In2GaZn, was InGaZn) 2.55 3.80 -2.32 -2.26 -2.38 0.64", "O 165 (In2Ga) 2.60 4.87 4.98 4.67 5.16 0.61", "Ga 49 (4 O) 2.73 15.4 15.8 16.0 16.6 0.80", "O 83 (InZn2) 2.79 4.65 5.44 5.10 5.58 0.46", "O 116 (In3Ga) 2.90 1.59 1.63 1.55 1.68 0.74", "O 76 (In2Zn) 2.97 5.26 4.93 4.58 5.10 0.27", "O 140 (InGa2) 3.10 -4.22 -4.14 -3.91 -4.30 0.90", "O 155 (InGa2Zn) 3.13 -2.53 -2.40 -2.31 -2.44 0.38", "Zn 68 (4 O) 3.15 -19.5 20.2 20.7 20.9 0.71", "O 73 (In3Zn) 3.24 -2.63 -3.16 -2.98 -3.40 0.17", "Ga 37 (5 O) 3.50 -11.6 13.2 13.5 13.9 0.95", "In 5 (6 O) 3.86 135 -171 -170 -181 0.51", "O 81 (In2Ga) 3.92 4.70 4.25 3.91 4.49 0.19"]}, "run_times": ["r²SCAN ground state, with core levels and field gradients, in VASP, 2 runs (168 to 169 atoms): 610 to 817 s each on 16 vCPUs (AMD EPYC, Intel Xeon).", "LAK ground state, with core levels and field gradients, in VASP (169 atoms): 811 s on 16 vCPUs (Intel Xeon).", "HSE06 ground state, with core levels and field gradients, in VASP (169 atoms): 3,135 s on 16 vCPUs (AMD EPYC)."]}